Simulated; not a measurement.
{"formula": "LiBaAs", "space_group": "P-6m2", "property": "point defect", "of": {"defect": "Fe on Li's site"}, "method": {"name": "r²SCAN+rVV10 supercell at one k-point, searched from several starting structures in PBEsol, corrected for its size, and set against HSE06's band edges", "program": "VASP 6.6.1, with our DFT code for the band edges and the permittivity, and pydefect 0.10.1 for the correction", "known_error": "Twenty-nine levels of Ti to Cu, nearly all in tetrahedral semiconductors, were 0.2 eV from measured ones on average, but both in gaps of over 3.5 eV were 0.8 too high; formation energies were 0.5 eV off for Schottky and Frenkel pairs, nearly all in halides, and a like calculation of neutral oxygen vacancies was 0.8 eV off."}, "notes": ["Charges from +3 to −3 were calculated, in a supercell of 48 atoms whose images lie 11.9 Å apart. There, at one mean-value k-point, away from Γ, VASP relaxed 34 defect structures with PBEsol, and then, with r²SCAN+rVV10, the best at each charge that the defect held. A relaxation stops, often at its first step in the second functional, once it is predicted to gain under 4 meV more in the first or 8 meV in the second, and that gain is counted. One that runs out of steps may have up to 50 meV left. The size correction (after Kumagai and Oba) uses a static permittivity of 14 to 31 by axis.", "Where Fe has a partly filled d or f shell, its levels are less sure, since r²SCAN misplaces such a shell.", "The remaining notes are on the crystal's structure and ground state.", "A real form can lie above another if it is made at high pressure or temperature. DFT can also misrank two forms, as r²SCAN puts rutile above anatase, and hcp Co above bcc."], "caution": "Some of these results are doubtful; see the notes after them.", "values": {"host_band_gap_eV": 1.22, "stable_charges": [1, 0], "transition_levels": [{"charges": "+1/0", "above_valence_band_eV": 1.01, "below_conduction_band_eV": 0.21}], "formation_energy_with_fermi_level_at_valence_band_top_eV": {"+2": 0.59, "+1": 0.04, "0": 1.06, "-1": 2.54}, "formation_energy_with_fermi_level_in_mid_gap_eV": 0.66, "growth_for_these_energies": {"favours_the_defect": "most", "chemical_potentials_from_elements_at_0_K_eV": {"Fe": 0.0, "Li": -0.67}, "in_equilibrium_with": ["elemental Fe", "solid Li₄BaAs₂ from OQMD", "solid Ba₅As₄ (structure by analogy)"]}, "unpaired_electrons": {"+1": 4, "0": 3}, "capture_of_a_carrier": {"charge_before": 0, "captures": "hole", "zero_phonon_line_eV": 1.01, "relaxation_energy_eV": 0.28, "mean_phonon_energy_meV": 20, "huang_rhys_factor": 13.9, "classical_barrier_to_nonradiative_capture_eV": 0.48, "emission_peak_if_radiative_eV": 0.73, "emission_width_at_300_K_eV": 0.29}}, "structure": {"cell": {"a": 4.506, "c": 4.571}, "sites": [["Li", "1a", 0, 0, 0], ["Ba", "1d", "1/3", "2/3", 0.5], ["As", "1e", "2/3", "1/3", 0]], "relaxed_in": "r²SCAN+rVV10", "starting_structure": "a calculated one from the Materials Project"}, "ground_state": {"method": "r²SCAN+rVV10", "program": "our DFT code", "energy_above_hull_meV_per_atom": 44, "magnetic_order": "none"}, "notes_on_the_results": {"notes": ["Aligned by the mean electrostatic potential, HSE06's valence-band top lies 0.24 eV below r²SCAN+rVV10's, and its conduction-band bottom 0.09 eV above r²SCAN+rVV10's, whose gap is 0.89 eV with the supercell's settings. Unless it is said below, a deep level stays put while those edges move, so its depth changes by that edge's shift.", "No negative state was found to be stable in the gap (though the crossing (0/−1) lies only 0.26 eV inside the conduction band).", "At a charge of +1, with four unpaired electrons and 93% of the atoms' spin on one Fe, it has 3 As at 2.48 Å, where Li had 3 As at 2.60 Å. At a charge of 0, with three unpaired electrons and 97% of the atoms' spin on one Fe, it has 3 As at 2.52 to 2.57 Å, where Li had 3 As at 2.60 Å.", "At a charge of 0 the defect can capture a hole from the valence-band top, which frees 1.01 eV. The atoms then move, by 2.1 amu^½ Å in mass-weighted distance, and give 0.28 eV to phonons, so the emission peaks at 0.73 eV. Of that relaxation, 0.13 eV is the correction for the cell's size, mostly for the ions' polarisation beyond it. The motion and its forces are only those within the cell. By the forces that set off that motion, the phonons' mean energy is 20 meV, and so the Huang–Rhys factor is 14. That makes the band 0.18 eV wide at half its height in the cold, and 0.29 eV at 300 K. The two states' parabolas cross 0.48 eV up, which is the classical barrier to capture without light. Any error in HSE06's gap passes into these energies. Stiff modes rule the phonons' mean energy, so the Huang–Rhys factor is a lower bound. This isn't the light of a transition within Fe's own d or f shells, which wasn't calculated. In our tests in GaN, this method's emission peaks were 0.15 to 0.9 eV too low.", "With the Fermi level at the valence-band top, the formation energy is 1.31 eV at a charge of +3 and 5.91 eV at −3. By these runs those charges are never stable, and in a larger cell the defect may not keep them.", "At a charge of +2 and −1, where it isn't stable, the last carriers may be the band's own, which only so small a cell holds near the defect. Only the nearest neighbours are listed, so longer bonds may be left out.", "The remaining notes are on the crystal's structure and ground state.", "The crystal lies 44 meV per atom above another structure of this formula, one built by analogy with a form of LiBaP, in space group P6_3/mmc.", "At its size, the gap in r²SCAN+rVV10 is typically 20 to 40% too narrow, by our tests, and can be under half the real one."]}, "run_times": {"this_property": ["Our DFT code, r²SCAN single point, 2 runs (3 atoms): 7 s (5×5×5 k-mesh) and 7 s (8×8×8 k-mesh) on 4 vCPUs (AMD EPYC).", "Our DFT code, r²SCAN single point with band energies, 2 runs (3 atoms, 7×7×7 k-mesh): 7 s (bands at 3 k-points) and 11 s (bands at 133 k-points) on 4 vCPUs (AMD EPYC).", "Our DFT code, HSE06 single point with band energies (3 atoms, 6×6×6 k-mesh, bands at 1 k-point): 21 s on 16 vCPUs (AMD EPYC).", "Our DFT code, r²SCAN single point with band energies (3 atoms, 7×7×7 k-mesh, bands at 4 k-points): 8 s on 4 vCPUs (Intel Xeon).", "Our DFT code, r²SCAN DFPT Γ-point phonons, permittivity and Born charges with their ground state (3 atoms, 7×7×7 k-mesh, further k-points of its own for the field's response): 59 s on 4 vCPUs (Intel Xeon).", "pydefect, finite-size charge corrections, 40 runs: 1 to 4 s each on 4 vCPUs (AMD EPYC), summing to 90 s.", "Its runs, timed or not, include those on the perfect crystal, and any on an element, but not those behind its hull of competing phases."]}}